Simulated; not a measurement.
{"formula": "V2Fe3Ge2", "space_group": "R3m", "property": "surface energy and band edges", "of": {"face": "(0 1 -1 2)", "terminations": ["2 V, with 2 Fe at 0.80 Å beneath it as cut", "Fe, with 2 Ge at 0.80 Å beneath it as cut"]}, "method": {"name": "r²SCAN on a slab, with HSE06 for the band edges that are marked so", "program": "dft", "known_error": "In our tests on ten faces, ionisation energies were on average 0.4 eV off in HSE06 and 0.8 in r²SCAN, and up to 1.1 and 1.7 too low (MgO), and seven faces' affinities 0.3 and 0.4 eV off on average, and up to 0.9 and 1.2; the surface energy is untested."}, "notes": ["The slab has no spin, so any moment that Fe would take up at the face is left out.", "The band edges given are the crystal's own.", "The surface stress is rough: in our test on one face of a metal, it went from 0.8 to 1.9 N/m with the mesh and the thickness.", "The slab's two sides differ, so its energy and stress are their means, and any pair of numbers is in the order of the terminations.", "The slab is bare and stoichiometric. A learned potential (PET-OMat) chose its cut and starting positions, from which r²SCAN relaxed it, with its middle held. A reconstruction may have been missed.", "The remaining notes are on the crystal's structure and ground state.", "r²SCAN puts the magnetic metals Cr, Fe and Co too low in energy beside many of their compounds, so one that has been made can seem unstable, most of all where that element is among its competing phases.", "In an intermetallic compound, boride, carbide or silicide of a transition metal, the gap in r²SCAN can be too wide as well as too narrow."], "caution": "Some of these results are doubtful; see the notes after them.", "structure": {"cell": {"a": 3.95, "c": 19.142}, "sites": [["V", "3a", 0, 0, 0], ["V", "3a", 0, 0, 0.4904], ["Fe", "3a", 0, 0, 0.1226], ["Fe", "3a", 0, 0, 0.6177], ["Fe", "3a", 0, 0, 0.8707], ["Ge", "3a", 0, 0, 0.2522], ["Ge", "3a", 0, 0, 0.7414]], "relaxed_in": "r²SCAN", "starting_structure": "a calculated one from the Open Quantum Materials Database", "slab": {"atoms": 42, "thickness_A": 19.3, "surface_cell": {"a": 3.95, "b": 6.78, "gamma": 90.0}}}, "values": {"mean_surface_energy_J_per_m2": 2.75, "ionisation_energy_eV": [3.92, 4.59], "electron_affinity_eV": [3.46, 4.14], "ionisation_energy_hse06_eV": [4.2, 4.85], "electron_affinity_hse06_eV": [2.95, 3.6], "work_function_eV": [3.79, 4.47], "mean_tensile_surface_stress_averaged_over_directions_N_per_m": 1.5, "outer_atoms_move_out_from_slab_middle_A": [{"V": -0.16}, {"Fe": -0.31}]}, "ground_state": {"method": "r²SCAN", "program": "dft", "energy_above_hull_meV_per_atom": 86, "magnetic_order": "none"}, "notes_on_the_results": {"notes": ["The slab has no gap, because its faces have states of their own or charge passes between them. Moments or a larger reconstruction could open a gap and lower the energy.", "HSE06 was run on a mesh that is coarse for a slab with no gap, so its band edges are less sure.", "The cut breaks 22.4 V–Ge (2.69 to 2.92 Å), 18.7 V–Fe (2.37 to 2.48 Å) and 11.2 Fe–Ge (2.36 to 2.46 Å) bonds per nm², besides 11.2 Fe–Fe (2.75 to 2.76 Å) contacts, for the two new faces together.", "Another cut of this face gives 2.79 J/m², as the mean of its two sides."]}, "run_times": {"this_property": ["The learned potential PET-OMat, first guess at the structure, which DFT may not use (7 atoms): 11 s on 4 vCPUs (AMD EPYC).", "The learned potential PET-OMat, screening and relaxations of candidate slabs, 4 runs (at most 128 atoms): from 54 s (1 face) to 2.2 min (14 faces) on 16 vCPUs, summing to 5.1 min.", "r²SCAN single point, 13 runs: from 16 s (7 atoms, 384 k-points) to 2.1 min (7 atoms, 2,352 k-points) on 4 vCPUs, summing to 12 min.", "r²SCAN single point, 26 runs: from 18 s (21 atoms, 196 k-points, cell with vacuum) to 4.5 min (84 atoms, 56 k-points, cell with vacuum) on 16 vCPUs, summing to 49 min.", "r²SCAN relaxation in a fixed cell, 15 runs (cell with vacuum): from 26 s (28 atoms, 24 k-points, 7 steps) to 6.8 min (84 atoms, 30 k-points, 6 steps) on 16 vCPUs, summing to 34 min.", "HSE06 single point with band energies (7 atoms, 196 k-points, bands at 4 k-points): 28 s on 16 vCPUs (AMD EPYC).", "r²SCAN single point with band energies, 2 runs (7 atoms, bands at 1 k-point): 7 s (196 k-points) and 8 s (256 k-points) on 4 vCPUs (AMD EPYC).", "HSE06 single point, 5 runs (cell with vacuum): from 3.0 min (28 atoms, 18 k-points) to 5.5 min (56 atoms, 9 k-points) on 16 vCPUs (AMD EPYC), summing to 22 min.", "Together these used 30 vCPU-hours.", "These runs were for 6 cuts of its faces together."]}}